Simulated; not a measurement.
{"material": "amorphous SiO₂/largely crystalline HfO₂ with an oxide layer of 75% Al and 25% Ag", "family": "dipole layers between amorphous silica and largely crystalline hafnia", "design": {"dopant": "Al", "codopant": "Ag", "share": 25}, "added_cations_1e14_per_cm2": {"Ag": 1.81, "Al": 5.44}, "method": "Learned potentials made this structure. NEP89 quenched the two films, and PET-MAD relaxed them, and then, with every mass set to 25 u, melted the middle of the stack at 5000 K, held it at 3200 K for 4.5 ps, cooled it to 1400 K in 9 ps and then to 100 K, and relaxed it. r²SCAN at 500 eV (PAW, Γ point, dipole correction) then relaxed it for up to 12 steps, towards 0.12 eV/Å. Atoms tagged 0 stayed where the potentials put them, and those tagged 2 moved as one body. The undoped stacks' and crystalline oxides' values were calculated beforehand in the DFT code, with the same PAW files. A threshold shift is the vacuum step of a blank, which is the same stack with a layer of HfO₂, less this stack's.", "check_against_measurements": "This method missed its check: for six elements, differences between mean shifts were 0.32 V off, where 0.25 was allowed and predicting no change gives 0.44. That supports a large change's direction, and not its size. The other quantities are unchecked. No measured shift was compared for Ag. Measured with Al alone, in other stacks: +40 mV for each 10¹⁴/cm² (Suarez-Segovia et al., IEEE Electron Device Letters), and +0.12 V for 0.56 nm of its oxide (Zheng et al., IEEE Transactions on Electron Devices, 2022).", "limits": "There is no silicon channel, gate metal or fixed charge, and the layer was put at the interface by hand. The potentials have no explicit long-range electrostatics. PET-MAD's energies favour large dipoles more than r²SCAN's do, so it probably exaggerates differences between layers. The slab's free faces can set its gap. The melt's height is fixed by an assumed volume for each oxide, which the added thickness mostly repeats.", "note": "This is one small glass. Its step scatters from glass to glass by 0.6 to 1.2 V, depending on the layer, so only the mean of many is a prediction. A state's shares are as the DFT code divides it among the atoms, and another division would give other shares.", "zero_of_the_shifts": "The blank only adds HfO₂ to HfO₂, which should shift nothing, yet its vacuum step lies 0.26 ± 0.05 V from that of the stack with no layer, for an unknown cause. So the zero of these shifts is unsure by about that much, and those from the blank were mostly more negative than the measured ones.", "threshold_shift_of_all_cells_V": {"mean": -0.353, "standard_error": 0.078, "cells": 125, "mean_from_the_stack_with_no_layer": -0.095}, "r2SCAN": {"vacuum_step_hafnia_less_silica_eV": -1.83, "slab_gap_eV": 3.436, "highest_filled_state_shares": {"O": 0.35, "Si": 0.01, "Hf": 0.02, "Ag": 0.61, "Al": 0.0}, "lowest_empty_state_shares": {"O": 0.41, "Si": 0.0, "Hf": 0.57, "Ag": 0.01, "Al": 0.01}, "threshold_shift_V": 0.441, "largest_force_left_eV_per_angstrom": 0.067, "dopants": {"Ag": {"effective_coordination_number": 2.54, "oxygen_bond_angstrom": 2.196, "share_of_its_oxygens_on_Si": 0.5, "share_of_its_oxygens_on_Hf": 0.33}, "Al": {"effective_coordination_number": 3.95, "oxygen_bond_angstrom": 1.788, "share_of_its_oxygens_on_Si": 0.33, "share_of_its_oxygens_on_Hf": 0.67}}, "Si_O_Si_bridges": 44, "oxygens_on_one_Si": 8, "O_O_bonds": 0}, "structure_from_the_learned_potentials": {"cell_angstrom": [10.5, 10.5, 28.0], "elements": "O O O Si O O Si Si O O O O O O Si O O Si Si O O O Si O O Si Si Si Si O O O Si Si O O O O O O O O O Si O Si O O O O O O Si Si Si O Si O Si O Si O O Si O Si Si O O O O O O O Hf O O O Hf O O O Hf O O O O Hf Hf Hf O Hf Hf Hf O Hf Hf O Hf O Hf Hf O O O Hf Hf O O O O O Hf O O O Hf O O O Hf Hf O Hf O Hf Hf O O O O O O O O O Hf O O O O O O O O O O Ag O O O O Al Al O O O Al Al Al Ag Al", "tags": "001010111011001110000110000011110101011110001100110011000111111100001100212122211211121222112121112111212212211112122212222121111112221122221212111111111111111111", "positions_angstrom": [[1.993, 1.491, 8.615], [4.124, 2.274, 7.218], [2.485, 7.787, 11.632], [9.264, 4.665, 5.694], [8.515, 8.705, 9.663], [5.684, 2.677, 5.187], [4.708, 10.168, 9.255], [3.869, 3.944, 10.949], [10.408, 1.276, 11.029], [8.797, 4.752, 7.248], [6.958, 8.711, 11.839], [1.257, 5.689, 9.205], [2.145, 7.383, 7.678], [10.11, 0.345, 8.37], [6.483, 5.349, 10.408], [0.204, 8.114, 12.872], [3.584, 3.5, 9.433], [0.971, 0.713, 7.608], [4.201, 2.12, 5.612], [4.209, 0.537, 5.25], [8.827, 8.846, 5.703], [4.29, 2.601, 11.828], [8.691, 10.223, 8.986], [0.707, 1.694, 6.325], [6.186, 9.282, 5.683], [2.077, 8.446, 6.445], [9.853, 7.606, 6.013], [4.667, 9.713, 6.071], [5.635, 1.734, 11.317], [4.121, 9.746, 12.435], [7.511, 5.234, 11.664], [6.693, 4.543, 9.019], [0.854, 7.152, 8.643], [7.728, 3.736, 12.254], [7.365, 2.613, 7.317], [5.006, 5.079, 10.978], [4.688, 10.034, 7.659], [3.304, 9.729, 9.944], [0.404, 5.947, 11.596], [0.564, 8.033, 9.997], [1.538, 10.162, 11.908], [10.065, 7.369, 7.64], [2.804, 2.816, 5.039], [7.881, 3.848, 8.235], [5.172, 1.107, 9.89], [9.84, 2.719, 10.576], [1.689, 9.894, 7.05], [1.978, 3.761, 7.316], [0.702, 3.501, 10.283], [6.698, 6.826, 9.889], [3.549, 8.567, 5.77], [7.71, 10.076, 7.707], [2.884, 9.366, 11.48], [1.226, 4.952, 10.641], [2.926, 2.761, 8.185], [8.186, 3.61, 5.021], [1.425, 3.113, 5.931], [5.832, 9.12, 9.624], [0.221, 0.488, 12.418], [9.21, 10.433, 12.886], [7.044, 8.317, 10.237], [9.23, 3.277, 11.967], [8.075, 0.533, 10.246], [0.861, 7.51, 11.549], [9.304, 6.249, 5.277], [7.235, 2.443, 5.695], [7.643, 9.903, 6.096], [7.726, 0.898, 5.404], [8.874, 3.11, 9.333], [2.57, 4.671, 11.514], [0.268, 4.088, 5.36], [0.856, 7.983, 5.462], [8.352, 4.908, 22.927], [6.781, 6.351, 17.819], [1.808, 3.155, 22.551], [0.782, 1.21, 13.75], [8.35, 1.408, 22.923], [0.336, 10.156, 21.166], [9.723, 8.405, 21.452], [0.583, 3.003, 18.341], [6.302, 0.721, 12.368], [0.334, 3.157, 21.164], [3.039, 6.573, 18.713], [3.235, 1.321, 15.868], [9.063, 1.488, 15.444], [3.059, 10.163, 20.968], [9.603, 8.731, 19.059], [1.808, 10.156, 22.553], [1.809, 6.654, 22.547], [7.059, 6.655, 22.555], [6.014, 0.061, 18.443], [2.204, 2.22, 17.444], [4.474, 8.408, 21.449], [0.357, 8.862, 17.234], [3.103, 8.408, 22.919], [7.922, 10.161, 18.932], [0.375, 4.981, 16.478], [4.302, 8.45, 19.303], [7.055, 3.155, 22.552], [7.091, 8.332, 19.372], [5.794, 8.297, 17.822], [7.558, 3.01, 15.694], [0.66, 1.407, 22.979], [1.914, 5.402, 17.694], [3.103, 4.905, 22.917], [9.722, 1.406, 21.452], [8.214, 10.103, 15.247], [5.911, 8.41, 22.979], [5.584, 3.155, 21.161], [1.851, 8.24, 15.67], [3.179, 0.715, 18.481], [0.722, 0.405, 16.829], [9.132, 3.191, 18.669], [3.061, 6.657, 20.963], [5.977, 4.304, 15.881], [5.587, 6.658, 21.165], [4.47, 1.405, 21.452], [0.662, 4.909, 22.977], [9.084, 3.995, 16.703], [8.31, 10.156, 20.968], [7.058, 10.156, 22.551], [9.72, 4.906, 21.452], [8.353, 8.406, 22.925], [5.617, 4.392, 17.81], [0.662, 8.403, 22.978], [8.524, 6.855, 18.75], [4.884, 0.948, 16.925], [10.007, 6.865, 17.339], [7.111, 3.118, 18.011], [9.148, 1.263, 19.271], [1.886, 8.472, 18.549], [8.309, 6.656, 20.969], [0.337, 6.655, 21.157], [5.91, 4.906, 22.976], [7.761, 9.274, 17.029], [6.54, 1.262, 15.829], [4.474, 4.906, 21.447], [5.908, 1.405, 22.978], [3.056, 3.152, 20.964], [3.101, 1.408, 22.927], [4.422, 5.216, 19.274], [8.306, 3.16, 20.967], [4.212, 2.924, 17.663], [5.589, 10.157, 21.159], [6.734, 2.922, 11.234], [1.122, 3.072, 15.841], [9.332, 5.059, 19.352], [5.47, 5.928, 14.633], [7.465, 3.57, 13.808], [4.183, 7.02, 17.07], [4.607, 9.433, 16.5], [0.425, 6.003, 14.87], [5.506, 8.959, 13.174], [7.774, 10.379, 11.876], [9.861, 8.873, 15.378], [6.793, 9.383, 14.251], [4.564, 7.806, 14.211], [2.981, 9.688, 19.197], [0.335, 1.522, 15.405], [3.639, 8.14, 15.687], [3.228, 1.538, 13.675], [0.473, 7.712, 14.534]]}, "structure_after_r2SCAN": {"cell_angstrom": [10.5, 10.5, 28.0], "elements": "O O O Si O O Si Si O O O O O O Si O O Si Si O O O Si O O Si Si Si Si O O O Si Si O O O O O O O O O Si O Si O O O O O O Si Si Si O Si O Si O Si O O Si O Si Si O O O O O O O Hf O O O Hf O O O Hf O O O O Hf Hf Hf O Hf Hf Hf O Hf Hf O Hf O Hf Hf O O O Hf Hf O O O O O Hf O O O Hf O O O Hf Hf O Hf O Hf Hf O O O O O O O O O Hf O O O O O O O O O O Ag O O O O Al Al O O O Al Al Al Ag Al", "tags": "001010111011001110000110000011110101011110001100110011000111111100001100212122211211121222112121112111212212211112122212222121111112221122221212111111111111111111", "positions_angstrom": [[1.993, 1.491, 8.615], [4.124, 2.274, 7.218], [2.48, 7.934, 11.695], [9.264, 4.665, 5.694], [8.527, 8.735, 9.662], [5.684, 2.677, 5.187], [4.682, 10.21, 9.245], [3.882, 4.012, 10.914], [10.461, 1.316, 10.946], [8.797, 4.752, 7.248], [7.047, 8.821, 11.858], [1.226, 5.7, 9.227], [2.145, 7.383, 7.678], [10.11, 0.345, 8.37], [6.489, 5.428, 10.318], [0.147, 8.329, 12.792], [3.566, 3.546, 9.415], [0.971, 0.713, 7.608], [4.201, 2.12, 5.612], [4.209, 0.537, 5.25], [8.827, 8.846, 5.703], [4.293, 2.662, 11.782], [8.696, 10.244, 8.977], [0.707, 1.694, 6.325], [6.186, 9.282, 5.683], [2.077, 8.446, 6.445], [9.853, 7.606, 6.013], [4.667, 9.713, 6.071], [5.607, 1.779, 11.25], [4.152, 9.975, 12.339], [7.614, 5.257, 11.472], [6.686, 4.614, 8.939], [0.854, 7.152, 8.643], [7.71, 3.791, 12.154], [7.365, 2.613, 7.317], [5.044, 5.117, 10.94], [4.688, 10.034, 7.659], [3.27, 9.765, 9.909], [0.448, 6.06, 11.652], [0.6, 8.077, 9.974], [1.598, 10.333, 11.973], [10.065, 7.369, 7.64], [2.804, 2.816, 5.039], [7.881, 3.848, 8.235], [5.121, 1.177, 9.828], [9.846, 2.758, 10.569], [1.689, 9.894, 7.05], [1.978, 3.761, 7.316], [0.692, 3.587, 10.397], [6.623, 6.934, 9.877], [3.549, 8.567, 5.77], [7.71, 10.076, 7.707], [2.893, 9.501, 11.475], [1.236, 5.038, 10.697], [2.926, 2.761, 8.185], [8.186, 3.61, 5.021], [1.425, 3.113, 5.931], [5.839, 9.239, 9.709], [0.29, 0.696, 12.41], [9.26, 10.696, 12.918], [7.053, 8.397, 10.262], [9.185, 3.206, 11.977], [8.108, 0.586, 10.23], [0.866, 7.631, 11.549], [9.304, 6.249, 5.277], [7.235, 2.443, 5.695], [7.643, 9.903, 6.096], [7.726, 0.898, 5.404], [8.888, 3.154, 9.331], [2.615, 4.768, 11.51], [0.268, 4.088, 5.36], [0.856, 7.983, 5.462], [8.523, 5.449, 22.812], [6.935, 6.859, 17.728], [1.979, 3.696, 22.436], [0.842, 1.539, 13.672], [8.521, 1.95, 22.807], [0.507, 10.697, 21.05], [9.894, 8.946, 21.337], [0.712, 3.566, 18.204], [6.294, 0.751, 12.295], [0.505, 3.698, 21.048], [3.195, 7.078, 18.615], [3.336, 1.794, 15.806], [9.191, 1.943, 15.369], [3.23, 10.704, 20.852], [9.764, 9.246, 18.957], [1.979, 10.697, 22.438], [1.98, 7.196, 22.431], [7.23, 7.197, 22.439], [6.174, 0.588, 18.343], [2.375, 2.777, 17.343], [4.646, 8.949, 21.334], [0.528, 9.356, 17.133], [3.274, 8.949, 22.804], [8.081, 10.682, 18.824], [0.516, 5.44, 16.431], [4.474, 8.988, 19.202], [7.226, 3.696, 22.436], [7.248, 8.861, 19.279], [5.968, 8.806, 17.715], [7.682, 3.431, 15.603], [0.831, 1.948, 22.864], [2.096, 5.872, 17.611], [3.274, 5.446, 22.802], [9.893, 1.947, 21.336], [8.357, 10.538, 15.13], [6.082, 8.951, 22.864], [5.755, 3.696, 21.046], [1.98, 8.697, 15.571], [3.324, 1.251, 18.395], [0.834, 0.863, 16.742], [9.26, 3.71, 18.561], [3.232, 7.199, 20.848], [6.147, 4.785, 15.783], [5.758, 7.199, 21.049], [4.641, 1.946, 21.336], [0.832, 5.45, 22.862], [9.206, 4.47, 16.585], [8.481, 10.698, 20.853], [7.229, 10.697, 22.436], [9.891, 5.448, 21.337], [8.524, 8.947, 22.81], [5.781, 4.909, 17.7], [0.833, 8.944, 22.862], [8.682, 7.377, 18.64], [5.018, 1.436, 16.841], [10.162, 7.346, 17.248], [7.237, 3.604, 17.922], [9.31, 1.788, 19.161], [2.059, 8.98, 18.453], [8.48, 7.197, 20.854], [0.508, 7.197, 21.042], [6.081, 5.447, 22.861], [7.903, 9.739, 16.942], [6.669, 1.694, 15.737], [4.644, 5.447, 21.332], [6.08, 1.947, 22.862], [3.227, 3.693, 20.849], [3.272, 1.949, 22.812], [4.594, 5.738, 19.176], [8.477, 3.701, 20.852], [4.367, 3.448, 17.535], [5.76, 10.698, 21.043], [6.723, 2.943, 11.164], [1.254, 3.525, 15.724], [9.485, 5.581, 19.239], [5.533, 6.36, 14.561], [7.383, 3.783, 13.698], [4.339, 7.515, 16.991], [4.713, 9.932, 16.423], [0.608, 6.416, 14.81], [5.62, 9.38, 13.107], [7.855, 10.486, 11.872], [10.002, 9.306, 15.297], [6.938, 9.737, 14.202], [4.687, 8.246, 14.17], [3.152, 10.21, 19.085], [0.464, 1.973, 15.322], [3.767, 8.614, 15.619], [3.297, 1.734, 13.646], [0.575, 8.114, 14.468]]}, "run_times": ["melt and quench of 2 cells with the learned potential PET-MAD, 64 runs (162 atoms): 2,179 to 6,500 s each on 4 vCPUs (AMD EPYC, Intel Xeon).", "r²SCAN relaxation, 127 runs (162 atoms): 92 to 948 s each on 16 vCPUs (AMD EPYC, Intel Xeon).", "HSE06 single point, 4 runs (162 atoms): 328 to 1,134 s each on 16 vCPUs (AMD EPYC, Intel Xeon)."]}